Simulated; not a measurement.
{"formula": "Sr2Zn2As3", "space_group": "C2/m", "property": "point defect", "of": {"defect": "Zn vacancy", "site": ["Zn", "4i", 0.4618, 0, 0.187]}, "method": {"name": "HSE06 supercell at one k-point, with the atoms held where r²SCAN left them after a search in PBEsol, and corrected for its size", "program": "VASP 6.6.1, with our DFT code for the band gap and the permittivities, and pydefect 0.10.1 for the correction", "known_error": "This sort of defect wasn't checked systematically, but donors' levels deeper than 0.1 eV were 0.3 eV from measured ones on average, and anion vacancies' 0.5 eV."}, "notes": ["VASP then ran HSE06 on one of the defect's structures and on the perfect cell, with the atoms held. Those are the states that were stable in r²SCAN or might become so, and the hybrid hasn't tested any other charge. The valence-band top is the perfect cell's highest level, moved by r²SCAN's step from its k-point to the true top, and the gap of 0.7 eV is HSE06's by our DFT code."], "caution": "Some of these results are doubtful; see the notes after them.", "values": {"host_band_gap_eV": 0.65, "stable_charges": null, "transition_levels": [{"charges": "0/-1", "above_valence_band_eV": null, "below_conduction_band_eV": null}, {"charges": "-1/-2", "above_valence_band_eV": null, "below_conduction_band_eV": null}]}, "structure": {"cell": {"a": 16.28, "b": 4.28, "c": 11.967, "beta": 126.31}, "sites": [["Sr", "4i", 0.1069, 0, 0.4505], ["Sr", "4i", 0.2337, 0, 0.8369], ["Zn", "4i", 0.0879, 0, 0.1493], ["Zn", "4i", 0.4618, 0, 0.187], ["As", "4i", 0.109, 0, 0.9563], ["As", "4i", 0.3498, 0, 0.7059], ["As", "4i", 0.4252, 0, 0.3751]], "relaxed_in": "r²SCAN", "starting_structure": "a measured one from the Crystallography Open Database"}, "ground_state": {"method": "r²SCAN", "program": "our DFT code", "energy_above_hull_meV_per_atom": 0, "magnetic_order": "none"}, "notes_on_the_results": {"notes": ["Charges from +2 to −2 were calculated, in a supercell of 56 atoms whose images lie 10.4 Å apart. There, at one mean-value k-point, away from Γ, VASP relaxed twelve defect structures with PBEsol, and then, with r²SCAN, the best at each charge that the defect held. A relaxation stops, often at its first step in the second functional, once it is predicted to gain under 4 meV more in the first or 8 meV in the second, and that gain is counted. One that runs out of steps may have up to 50 meV left. The size correction (after Kumagai and Oba) uses a static permittivity of 16.5 to 18.8 by axis, from our DFT code's perturbation theory with r²SCAN. That functional gives this crystal a direct gap of only 0.40 eV, so the permittivity is a rough one, from a coarse k-mesh that avoids the points of high symmetry. Of two sites it is on the one that is lowest at a charge of 0, by 0.25 eV in PBEsol. Its other charges were started only there, and on another site its levels may differ.", "As the Fermi level rises through the gap, the defect's charge seems to go from 0 to −1, then −2. (0/−1) isn't settled: at a charge of 0, a further hole may well be held like the one before it, but this method can't show by how much. (−1/−2) isn't settled: at a charge of −1, its hole might trap itself in so polar a crystal, and no distortion that would trap it was calculated. It isn't known whether the defect can turn positive.", "Counting from the valence-band top, the study from r²SCAN's energies, in the same gap, has (0/−1) not settled; (−1/−2) not settled. Not all of that study's levels are settled.", "At a charge of −2, its 4 nearest As (at first 2.53 to 2.65 Å away) move about 0.1 Å outwards.", "The study in r²SCAN has these doubts, which the hybrid hasn't tested. Two or more of the vacancy's holes can bond the anions around it in many ways, and the search began from few of those. In our tests on cations' vacancies a wider one lowered some states by over 1 eV, and changed the stable charges of 25 of 38, mostly by adding a positive one low in the gap. So at the charges that hold that many holes the energy may be too high, and a stable charge or a level may be missing or wrong.", "The remaining notes are on the crystal's structure and ground state.", "In r²SCAN, a gap as narrow as this crystal's is often half the real one, or less."]}, "run_times": {"this_property": ["Our DFT code, r²SCAN single point (14 atoms, 36 k-points): 15 s on 4 vCPUs (AMD EPYC).", "Our DFT code, HSE06 single point with band energies (14 atoms, 54 k-points, bands at 6 k-points): 5.1 min on 16 vCPUs (AMD EPYC).", "Our DFT code, r²SCAN single point with band energies (14 atoms, 81 k-points, bands at 4 k-points): 19 s on 4 vCPUs (AMD EPYC).", "Our DFT code, r²SCAN DFPT permittivity and Born charges with their ground state (14 atoms, 30 k-points): 3.9 min on 16 vCPUs (AMD EPYC).", "Our DFT code, r²SCAN DFPT Γ-point phonons with their ground state (14 atoms, 30 k-points): 14 min on 16 vCPUs (AMD EPYC).", "pydefect, finite-size charge corrections, 10 runs: 2 to 3 s each on 4 vCPUs, summing to 22 s.", "Its runs, timed or not, include those on the perfect crystal, and the semilocal search for the defect's structures."]}}